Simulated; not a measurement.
{"formula": "KCuCrCl6", "space_group": "C2", "property": "band gap", "method": {"name": "HSE06, without phonons or spin–orbit coupling", "program": "dft", "known_error": "In our tests on 44 magnetic insulators of 3d metals, HSE06 missed the measured gap, mostly an edge of absorption, by 0.7 eV on average, and was usually too wide."}, "notes": ["Whether the gap is direct is judged in the zone of the magnetic cell, which is twice as large as the crystal's primitive cell and folds its bands.", "Excitations within a partly filled d shell can absorb light far below this gap.", "The remaining notes are on the crystal's structure and ground state.", "r²SCAN binds monovalent Cu in halides too weakly against divalent Cu and the metal, by 0.3 to 0.5 eV for each Cu atom in our tests against measurement. So it makes the real CuCl, CuBr and CuI unstable, and halides with less Cu too stable.", "r²SCAN+U+rVV10 can choose the wrong magnetic order, or give one to a crystal that really has none."], "caution": "The crystal's structure or ground state is in some doubt; see the notes after the results.", "structure": {"cell": {"a": 6.402, "b": 10.39, "c": 6.821, "beta": 93.04}, "sites": [["K", "2a", 0, 0, 0], ["Cu", "2b", 0, 0.3162, 0.5], ["Cr", "2b", 0, 0.6531, 0.5], ["Cl", "4c", 0.1258, 0.4798, 0.7019], ["Cl", "4c", 0.1621, 0.7965, 0.7182], ["Cl", "4c", 0.1906, 0.1619, 0.6769]], "relaxed_in": "r²SCAN+U+rVV10 (U = 1 eV on Cr)", "starting_structure": "a calculated one from the Alexandria database"}, "values": {"band_gap_eV": 2.83, "gap_type": "indirect, but nearly direct", "least_direct_gap_eV": 2.86, "sizes_of_the_largest_moments_within_atomic_spheres_μB": {"Cr": 2.73, "Cu": 0.68}}, "ground_state": {"method": "r²SCAN+U+rVV10", "program": "dft", "energy_above_hull_meV_per_atom": 36, "band_gap_eV": 0.9, "magnetic_order": "antiferromagnetic"}, "notes_on_the_results": {"notes": ["The remaining notes are on the crystal's structure and ground state.", "The crystal's relaxation began in space group P312 with 9 atoms in the primitive cell, and didn't keep that symmetry."]}, "run_times": {"this_property": ["HSE06 single point with band energies (18 atoms, 24 k-points, bands at 4 k-points, spin-polarised): 1.9 min on 16 vCPUs (Intel Xeon)."]}}